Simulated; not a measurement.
{"formula": "Mg2PdSn", "space_group": "Pmmn", "property": "plasma frequency and Fermi velocity", "method": {"name": "r²SCAN", "program": "The DFT code and BoltzTraP2 26.3.1", "known_error": "In our tests on 28 metals, its plasma frequencies missed the measured ones by 13% in the median and were mostly too high, most of all in the magnets Fe and FeSn, at 1.7 and 2.6 times the measured."}, "notes": ["BoltzTraP2 interpolated the bands from 1600 irreducible k-points. The sums over the Fermi surface are at 300 K, without spin–orbit coupling. The plasma frequency is Drude's, unscreened. All electrons are taken to have one mean free path λ, which isn't calculated. Correlations that make electrons heavier are left out."], "structure": {"origin_choice": 2, "cell": {"a": 4.757, "b": 6.025, "c": 5.209}, "sites": [["Mg", "4e", 0.25, 0.5012, 0.1707], ["Pd", "2a", 0.25, 0.25, 0.6817], ["Sn", "2b", 0.25, 0.75, 0.6532]], "relaxed_in": "r²SCAN", "starting_structure": "a calculated one from the Alexandria database"}, "values": {"plasma_frequency_eV": 5.18, "rms_fermi_velocity_1e5_m_per_s": 9.19, "resistivity_times_mean_free_path_1e-16_ohm_m2": 17.7, "lowest_plasma_frequency_eV": 4.12, "highest_plasma_frequency_eV": 5.98, "resistivity_times_mean_free_path_along_best_axis_1e-16_ohm_m2": 13.6, "resistivity_times_mean_free_path_along_worst_axis_1e-16_ohm_m2": 26.0}, "ground_state": {"method": "r²SCAN", "program": "dft", "energy_above_hull_meV_per_atom": 73, "magnetic_order": "none"}, "notes_on_the_results": {"notes": ["The plasma frequency is 5.98 eV along b, 5.25 along a and 4.12 along c, with a root mean square of 5.18. On their own k-mesh, these sums have 0.23 states per eV and atom at the Fermi level.", "The resistivity times λ is 13.6 × 10⁻¹⁶ Ω m² along b, 17.4 along a and 26.0 along c, with a harmonic mean of 17.7."]}, "run_times": {"this_property": ["r²SCAN single point with band energies (8 atoms, 300 k-points, bands at 100 k-points): 29 s on 4 vCPUs (Intel Xeon).", "r²SCAN single point with band energies, 6 runs (8 atoms, 300 k-points): from 7 s (bands at 588 k-points) to 27 s (bands at 1,600 k-points) on 16 vCPUs, summing to 79 s.", "BoltzTraP2, band interpolation and Boltzmann transport, 4 runs (8 atoms, 6 bands): from 9 s (100 irreducible k-points) to 21 s (1,600 irreducible k-points) on 4 vCPUs (AMD EPYC), summing to 50 s.", "Together these used 26 vCPU-minutes."]}}